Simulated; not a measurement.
{"formula": "Ag2ZnP2O7", "space_group": "P4_2/mnm", "property": "orbital make-up of the electronic states", "method": {"name": "r²SCAN, with Löwdin's projections of the states", "program": "our DFT code", "known_error": "In our tests on 61 crystals, our DFT code and VASP agreed within 0.05 eV on a centre and 1 point on a share nine times in ten, but another choice of orbitals often changes a share by 10 to 60% of itself, and typically moves a centre by 0.1 eV, or by 0.3 for an early metal's d and 0.7 for a metal's p."}, "notes": ["Our DFT code projects the states on free atoms' orbitals, made orthogonal by Löwdin's method, and our own script averages over energy, so counts and shares are approximate.", "A shell's centre is the mean energy of the middle 80% of its filled states, over all its element's atoms, and its marks are the means around their 10% and 90% points. Its count includes its share of the bonds, so a formally empty shell has one too.", "What a shell has below the lowest energy that is counted, as in the 2s bands of N, O and F, is left out, so its count can be short.", "In our tests against measurement (in arXiv:1505.05245 and arXiv:2007.11150), r²SCAN put the d states of Zn and Cd 1.6 to 3.2 eV too high.", "Energies are from the valence-band top, and states are counted down to −12 eV, or −17 for Zn 3d. A shell may have gaps between its marks, so its centre is a mean and needn't be a level. Weight in a distant band can pull a mark far out, and the centre too.", "The shares of the highest filled and the lowest empty state are means over any states that are degenerate with them. Those within 0.3 eV can differ, since a flatter band nearby can outweigh that state.", "The remaining notes are on the crystal's structure and ground state.", "r²SCAN puts Cu's and Ag's filled d levels too high, so such a compound's gap is typically 0.8 to 1.5 eV too narrow, and can close."], "caution": "Some of these results are doubtful; see the notes after them.", "values": {"filled_shells": {"Ag 4d": {"electrons_per_atom": 10.0, "centre_eV": -0.88, "lower_mark_eV": -2.4, "upper_mark_eV": -0.2}, "Zn 3d": {"electrons_per_atom": 9.9, "centre_eV": -4.57, "lower_mark_eV": -6.2, "upper_mark_eV": -2.5}, "P 3p": {"electrons_per_atom": 1.1, "centre_eV": -6.01, "lower_mark_eV": -9.6, "upper_mark_eV": -2.9}, "O 2p": {"electrons_per_atom": 5.1, "centre_eV": -3.82, "lower_mark_eV": -7.3, "upper_mark_eV": -1.0}}, "shares_within_0.3_eV_of_the_valence_band_top_percent": {"Ag 4d": 66, "O 2p": 31, "Zn 3d": 1, "the rest": 1}, "shares_within_0.3_eV_of_the_conduction_band_bottom_percent": {"O 2p": 3, "the rest": 96}, "shares_of_the_highest_filled_state_percent": {"Ag 4d": 67, "O 2p": 31, "P 3p": 1, "the rest": 1}, "shares_of_the_lowest_empty_state_percent": {"O 2p": 1, "the rest": 99}}, "structure": {"cell": {"a": 7.774, "c": 10.394}, "sites": [["Ag", "4f", 0.1375, 0.1375, 0], ["Ag", "4g", 0.3, 0.7, 0], ["Zn", "4d", 0, 0.5, 0.25], ["P", "8j", 0.362, 0.362, 0.2087], ["O", "4e", 0, 0, 0.3464], ["O", "8j", 0.3653, 0.3653, 0.3537], ["O", "16k", 0.0803, 0.6927, 0.3524]], "relaxed_in": "r²SCAN", "starting_structure": "a measured one from the Crystallography Open Database"}, "ground_state": {"method": "r²SCAN", "program": "our DFT code", "energy_above_hull_meV_per_atom": 18, "magnetic_order": "none"}, "notes_on_the_results": {"notes": ["The rest of the states lies in shells that aren't named, such as most elements' outer s, or in no orbital, as between the atoms. At the conduction-band bottom it is so large that the named shells are a poor description. Most metals' empty p shells aren't projected on, so their neighbours' counts and shares take in part of that weight."]}, "run_times": {"this_property": ["Our DFT code, r²SCAN single point with density of states (48 atoms, 48 k-points, 294-point k-mesh for the density of states): 52 s on 16 vCPUs (AMD EPYC)."]}}